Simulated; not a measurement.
{"formula": "Cu2ZnSiS4", "space_group": "I-42m", "property": "point defect", "of": {"defect": "Mg on Cu's site"}, "method": {"name": "HSE06 supercell at one k-point, with the atoms held where r²SCAN left them after a search in PBEsol, and corrected for its size", "program": "VASP 6.6.1, with our DFT code for the band gap and the permittivities, and pydefect 0.10.1 for the correction"}, "notes": ["Charges from +1 to −1 were calculated, in a supercell of 48 atoms whose images lie 9.8 Å apart. There, at one mean-value k-point, away from Γ, VASP relaxed nine defect structures with PBEsol, and then, with r²SCAN, the best at each charge that the defect held. A relaxation stops, often at its first step in the second functional, once it is predicted to gain under 4 meV more in the first or 8 meV in the second, and that gain is counted. One that runs out of steps may have up to 50 meV left. The size correction (after Kumagai and Oba) uses a static permittivity of 8.4 to 9.4 by axis.", "Only the nearest neighbours are listed, so longer bonds may be left out.", "The remaining notes are on the crystal's structure and ground state.", "r²SCAN puts Cu's and Ag's filled d levels too high, so such a compound's gap is typically 0.6 to 1.1 eV too narrow, and can close."], "caution": "Some of these results are doubtful; see the notes after them.", "structure": {"cell": {"a": 5.225, "c": 10.486}, "sites": [["Cu", "4d", 0, 0.5, 0.25], ["Zn", "2a", 0, 0, 0], ["Si", "2b", 0, 0, 0.5], ["S", "8i", 0.2333, 0.2333, 0.3772]], "relaxed_in": "r²SCAN", "starting_structure": "a calculated one from the Alexandria database"}, "values": {"host_band_gap_eV": 2.54, "stable_charges": [1, 0], "transition_levels": [{"charges": "+1/0", "above_valence_band_eV": 2.5, "below_conduction_band_eV": 0.04, "kind": "shallow donor"}]}, "ground_state": {"method": "r²SCAN", "program": "our DFT code", "energy_above_hull_meV_per_atom": 0, "magnetic_order": "none"}, "notes_on_the_results": {"notes": ["VASP then ran HSE06 on three of the defect's structures and on the perfect cell, with the atoms held. Those are the states that were stable in r²SCAN or might become so, and the hybrid hasn't tested any other charge. The valence-band top is the perfect cell's highest level, moved by r²SCAN's step from its k-point to the true top, and the gap of 2.5 eV is HSE06's by our DFT code.", "As the Fermi level rises through the gap, the defect's charge goes from +1 to 0. (+1/0) is shallow: no deeper state of its electron was found, and a hydrogen-like model with a calculated band mass of 0.25 free-electron masses binds it by roughly 0.042 eV. No negative state was found to be stable in the gap (though the crossing (+1/−1) lies only 0.02 eV inside the conduction band).", "Counting from the valence-band top, the study from r²SCAN's energies, in the same gap, has (+1/−1) at 2.50 eV.", "At a charge of +1, it has 4 S at 2.39 Å, where Cu had 4 S at 2.28 Å.", "A shallow level's depth isn't the hybrid's own, since the model takes its mass and permittivity from the study in r²SCAN. HSE06 often makes so wide a gap too narrow, by a few tenths of an eV or, in the widest, by over 2 eV, so levels may lie further from one edge or both than is given, and one just inside the true gap may be missed.", "Another form of this crystal is 4 meV per atom lower, so this one may be unstable to a distortion that this supercell can't hold."], "on_the_method": {"known_error": "Twenty donors' levels were 0.13 eV from measured ones on average, but the eight deeper than 0.1 eV were 0.3 off and the worst 1.2."}}, "run_times": {"this_property": ["Our DFT code, r²SCAN single point (8 atoms, 75 k-points): 6 s on 4 vCPUs (AMD EPYC).", "Our DFT code, HSE06 single point with band energies (8 atoms, 75 k-points, bands at 3 k-points): 46 s on 16 vCPUs (AMD EPYC).", "Our DFT code, r²SCAN single point with band energies (8 atoms, 147 k-points, bands at 4 k-points): 6 s on 4 vCPUs (AMD EPYC).", "Our DFT code, r²SCAN DFPT Γ-point phonons, permittivity and Born charges with their ground state (8 atoms, 5×5×5 k-mesh, further k-points of its own for the field's response): 24 s on 16 vCPUs (AMD EPYC).", "pydefect, finite-size charge corrections, 13 runs: 2 s each on 4 vCPUs, summing to 26 s.", "Its runs, timed or not, include those on the perfect crystal, and the semilocal search for the defect's structures."]}}